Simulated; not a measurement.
{"formula": "CdZn(SCN)4", "space_group": "I-4", "property": "orbital make-up of the electronic states", "method": {"name": "r²SCAN, with Löwdin's projections of the states", "program": "our DFT code", "known_error": "In our tests on 61 crystals, our DFT code and VASP agreed within 0.05 eV on a centre and 1 point on a share nine times in ten, but another choice of orbitals often changes a share by 10 to 60% of itself, and typically moves a centre by 0.1 eV, or by 0.3 for an early metal's d and 0.7 for a metal's p."}, "notes": ["Our DFT code projects the states on free atoms' orbitals, made orthogonal by Löwdin's method, and our own script averages over energy, so counts and shares are approximate.", "A shell's centre is the mean energy of the middle 80% of its filled states, over all its element's atoms, and its marks are the means around their 10% and 90% points. Its count includes its share of the bonds, so a formally empty shell has one too.", "What a shell has below the lowest energy that is counted, as in the 2s bands of N, O and F, is left out, so its count can be short.", "In our tests against measurement (in arXiv:1505.05245 and arXiv:2007.11150), r²SCAN put the d states of Zn and Cd 1.6 to 3.2 eV too high.", "Energies are from the valence-band top, and states are counted down to −12 eV, or −17 for Cd 4d and Zn 3d. A shell may have gaps between its marks, so its centre is a mean and needn't be a level. Weight in a distant band can pull a mark far out, and the centre too.", "The shares of the highest filled and the lowest empty state are means over any states that are degenerate with them. Those within 0.3 eV can differ, since a flatter band nearby can outweigh that state.", "The remaining notes are on the crystal's structure and ground state.", "The gap in r²SCAN is typically 20 to 30% too narrow, by our tests."], "caution": "Some of these results are doubtful; see the notes after them.", "structure": {"cell": {"a": 11.115, "c": 4.548}, "sites": [["Cd", "2a", 0, 0, 0], ["Zn", "2c", 0, 0.5, 0.25], ["C", "8g", 0.0734, 0.2753, 0.8849], ["N", "8g", 0.0441, 0.3611, 0.0131], ["S", "8g", 0.1178, 0.1571, 0.6993]], "relaxed_in": "r²SCAN", "starting_structure": "a calculated one from the Materials Project"}, "values": {"filled_shells": {"Cd 4d": {"electrons_per_atom": 10.0, "centre_eV": -7.4, "lower_mark_eV": -7.7, "upper_mark_eV": -6.5}, "Zn 3d": {"electrons_per_atom": 9.9, "centre_eV": -4.87, "lower_mark_eV": -6.9, "upper_mark_eV": -2.9}, "C 2p": {"electrons_per_atom": 2.1, "centre_eV": -3.79, "lower_mark_eV": -5.2, "upper_mark_eV": -2.9}, "N 2p": {"electrons_per_atom": 3.8, "centre_eV": -3.53, "lower_mark_eV": -7.1, "upper_mark_eV": -0.3}, "S 3p": {"electrons_per_atom": 4.3, "centre_eV": -1.95, "lower_mark_eV": -5.8, "upper_mark_eV": -0.1}}, "shares_within_0.3_eV_of_the_valence_band_top_percent": {"S 3p": 71, "N 2p": 25, "Zn 3d": 1, "Cd 4d": 1, "the rest": 1}, "shares_within_0.3_eV_of_the_conduction_band_bottom_percent": {"N 2p": 17, "C 2p": 15, "S 3p": 12, "the rest": 57}, "shares_of_the_highest_filled_state_percent": {"S 3p": 72, "N 2p": 24, "Cd 4d": 2, "the rest": 1}, "shares_of_the_lowest_empty_state_percent": {"S 3p": 13, "N 2p": 10, "C 2p": 8, "the rest": 70}}, "ground_state": {"method": "r²SCAN", "program": "our DFT code", "energy_above_hull_meV_per_atom": 271, "magnetic_order": "none"}, "notes_on_the_results": {"notes": ["The rest of the states lies in shells that aren't named, such as most elements' outer s, or in no orbital, as between the atoms. At the conduction-band bottom it is so large that the named shells are a poor description. Most metals' empty p shells aren't projected on, so their neighbours' counts and shares take in part of that weight."]}, "run_times": {"this_property": ["Our DFT code, r²SCAN single point with density of states (14 atoms, 6×6×6 k-mesh, 13×13×13 k-mesh for the density of states): 59 s on 16 vCPUs (AMD EPYC)."]}}